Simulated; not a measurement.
{"formula": "Mg2HgS3", "space_group": "Fdd2", "property": "point defect", "of": {"defect": "interstitial S"}, "method": {"name": "HSE06 supercell at one k-point, with the atoms held where r²SCAN left them after a search in PBEsol, and corrected for its size", "program": "VASP 6.6.1, with our DFT code for the band gap and the permittivities, and pydefect 0.10.1 for the correction"}, "notes": ["Charges from +4 to −2 were calculated, in a supercell of 72 atoms whose images lie 11.5 Å apart. There, at one mean-value k-point, away from Γ, VASP relaxed 23 defect structures with PBEsol, and then, with r²SCAN, the best at each charge that the defect held. A relaxation stops, often at its first step in the second functional, once it is predicted to gain under 4 meV more in the first or 8 meV in the second, and that gain is counted. One that runs out of steps may have up to 50 meV left. The size correction (after Kumagai and Oba) uses a static permittivity of 9.1 to 9.9 by axis.", "VASP then ran HSE06 on seven of the defect's structures and on the perfect cell, with the atoms held. Those are the states that were stable in r²SCAN or might become so, and the hybrid hasn't tested any other charge. The valence-band top is the perfect cell's highest level, moved by r²SCAN's step from its k-point to the true top, and the gap of 2.7 eV is HSE06's by our DFT code. These values leave out spin–orbit coupling, which hardly changes the ground state's gap.", "The remaining notes are on the crystal's structure and ground state.", "The gap in r²SCAN is typically 20 to 30% too narrow, by our tests."], "caution": "Some of these results are doubtful; see the notes after them.", "values": {"host_band_gap_eV": 2.75, "stable_charges": null, "transition_levels": [{"charges": "+4/+2", "above_valence_band_eV": null, "below_conduction_band_eV": null}, {"charges": "+2/0", "above_valence_band_eV": 0.85, "below_conduction_band_eV": 1.89}]}, "structure": {"cell": {"a": 8.116, "b": 24.353, "c": 11.504}, "sites": [["Mg", "8a", 0, 0, 0], ["Mg", "8a", 0, 0, 0.4986], ["Mg", "16b", 0.0015, 0.1657, 0.4978], ["Hg", "16b", 0.0004, 0.3312, 0.4989], ["S", "16b", 0, 0.2455, 0.3684], ["S", "16b", 0.0102, 0.0811, 0.875], ["S", "16b", 0.0092, 0.4173, 0.8775]], "relaxed_in": "r²SCAN", "starting_structure": "a calculated one from the Alexandria database"}, "ground_state": {"method": "r²SCAN", "program": "our DFT code", "energy_above_hull_meV_per_atom": 34, "magnetic_order": "none"}, "notes_on_the_results": {"notes": ["The study in r²SCAN has these doubts. At a charge of +4, but for the move of the valence-band top to HSE06's, holes are bound hardly more deeply than in the perfect crystal, if at all, and may lie on the host. So that charge isn't counted. Whether a charge more positive than +2 is stable isn't known, since that turns on an energy that this method can't give. The hybrid ran only on its structures, so a level beside a charge of +4 isn't settled here either.", "As the Fermi level rises through the gap, the defect's charge seems to go from +4 to +2, then 0. (+4/+2) isn't settled, and came out 0.09 eV above the valence-band top and 2.66 eV below the conduction-band bottom. It takes more than one electron at once (negative U), and there the charge +3 lies 0.37 eV higher. (+2/0) lies 0.85 eV above the valence-band top and 1.89 eV below the conduction-band bottom. It takes more than one electron at once (negative U), and there the charge +1 lies 0.19 eV higher. No negative state was found to be stable in the gap (though the crossing (0/−2) lies only 0.18 eV inside the conduction band).", "Counting from the valence-band top, the study from r²SCAN's energies, in the same gap, has (+4/+2) at 0.03 eV; (+2/0) at 0.80 eV. Not all of that study's levels are settled.", "At a charge of 0, it has 1 S at 2.11 Å, and one S atom has moved 1.0 Å away from it. At a charge of +2, it has 2 S at 2.07 to 2.10 Å, and 2 Hg atoms have moved 0.8 to 1.1 Å away from it. At a charge of +4, it has 2 S at 2.01 to 2.10 Å, and one Mg atom has moved 2.6 Å away from it.", "That near the valence-band top, and at so high a charge, (+4/+2) may not lie in the gap at all, given the error of the correction for the cell's size. The search stops at a charge of +4, though the defect has more electrons to lose. So a level may be missing where the Fermi level is low.", "Only its likeliest places were calculated, so a lower one may have been missed. At a charge of +4 it has pushed one Mg so far that it may have taken that atom's site, and left that atom as the interstitial. The two may then cost less apart. Only the nearest neighbours are listed, so longer bonds may be left out.", "HSE06 often makes so wide a gap too narrow, by a few tenths of an eV or, in the widest, by over 2 eV, so levels may lie further from one edge or both than is given, and one just inside the true gap may be missed."], "on_the_method": {"known_error": "This sort of defect wasn't checked systematically, but donors' levels deeper than 0.1 eV were 0.3 eV from measured ones on average, and anion vacancies' 0.5 eV."}}, "run_times": {"this_property": ["Our DFT code, r²SCAN single point (24 atoms, 25 k-points): 18 s on 4 vCPUs (AMD EPYC).", "Our DFT code, HSE06 single point (24 atoms, 25 k-points): 1.7 min on 32 vCPUs (AMD EPYC).", "Our DFT code, r²SCAN single point with band energies (24 atoms, 32 k-points, bands at 4 k-points): 32 s on 4 vCPUs (AMD EPYC).", "Our DFT code, r²SCAN DFPT Γ-point phonons, permittivity and Born charges with their ground state (24 atoms, 32 k-points, further k-points of its own for the field's response): 3.4 min on 16 vCPUs (AMD EPYC).", "pydefect, finite-size charge corrections, 39 runs: 2 to 6 s each on 4 vCPUs (AMD EPYC), summing to 2.1 min.", "Its runs, timed or not, include those on the perfect crystal, and the semilocal search for the defect's structures."]}}